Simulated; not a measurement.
{"formula": "C10H16N4O2", "space_group": "P-1", "property": "Bader charges", "method": {"name": "r²SCAN+rVV10, with Bader's analysis of the density", "program": "our DFT code", "known_error": "In our tests on over 100 crystals, our DFT code's and VASP's mean charges of an element differed by 0.01 e in the median, and by about 0.3 e at most, in perchlorates, where our DFT code's match a calculation with all the electrons."}, "notes": ["Sites are numbered by element in the order of the structure's list, and are given only where an element's atoms differ by 0.05 e or more.", "A Bader charge is not an oxidation state: in a salt it's usually smaller, and in an alloy it also counts how the atoms share the space.", "Our own script averages the atoms' charges, and gives any maximum of the density on a bond between two like atoms of a non-metal or metalloid to those atoms.", "The remaining notes are on the crystal's structure and ground state.", "In a crystal of molecules, the gap in r²SCAN+rVV10 was typically 35 to 45% narrower than by G₀W₀ in our tests."], "values": {"mean_charges_e": {"C": 0.69, "H": 0.04, "O": -1.16, "N": -1.28}, "charges_of_unlike_sites_e": {"C1": 0.43, "C2": 0.34, "C3": 1.82, "C4": 0.01, "C5": 1.63, "C6": 0.02, "C7": 0.35, "C8": 1.82, "C9": 0.45, "C10": 0.01, "H1": 0.03, "H2": 0.04, "H3": 0.07, "H4": 0.01, "H5": 0.08, "H6": 0.07, "H7": -0.02, "H8": 0.03, "H9": 0.02, "H10": -0.01, "H11": 0.05, "H12": 0.07, "H13": 0.07, "H14": 0.01, "H15": 0.04, "H16": 0.04}, "mean_basin_volumes_Å3": {"C": 7.2, "H": 6.3, "O": 13.5, "N": 13.6}}, "structure": {"cell": {"a": 7.247, "b": 8.578, "c": 8.578, "alpha": 93.16, "beta": 101.66, "gamma": 101.08}, "sites": [["C", "2i", 0.061, 0.3716, 0.1837], ["C", "2i", 0.0797, 0.1614, 0.696], ["C", "2i", 0.1718, 0.8209, 0.0005], ["C", "2i", 0.1629, 0.2128, 0.5533], ["C", "2i", 0.2479, 0.0746, 0.9437], ["C", "2i", 0.2659, 0.3877, 0.5854], ["C", "2i", 0.34, 0.3509, 0.8805], ["C", "2i", 0.3821, 0.9983, 0.1792], ["C", "2i", 0.4035, 0.8134, 0.6209], ["C", "2i", 0.4215, 0.4101, 0.7386], ["H", "2i", 0.013, 0.6394, 0.7175], ["H", "2i", 0.0269, 0.7677, 0.2869], ["H", "2i", 0.008, 0.0365, 0.6796], ["H", "2i", 0.0453, 0.193, 0.4476], ["H", "2i", 0.1305, 0.4952, 0.1803], ["H", "2i", 0.1654, 0.2944, 0.1958], ["H", "2i", 0.1605, 0.4615, 0.598], ["H", "2i", 0.2459, 0.428, 0.9129], ["H", "2i", 0.2641, 0.1381, 0.5324], ["H", "2i", 0.3288, 0.4279, 0.485], ["H", "2i", 0.3075, 0.7712, 0.6994], ["H", "2i", 0.3237, 0.8189, 0.5001], ["H", "2i", 0.4555, 0.3523, 0.9836], ["H", "2i", 0.4921, 0.5357, 0.7695], ["H", "2i", 0.4685, 0.6567, 0.278], ["H", "2i", 0.4951, 0.2652, 0.3814], ["O", "2i", 0.0754, 0.6696, 0.966], ["O", "2i", 0.4952, 0.0263, 0.3256], ["N", "2i", 0.1428, 0.9253, 0.8952], ["N", "2i", 0.2286, 0.1878, 0.8427], ["N", "2i", 0.2892, 0.8467, 0.1444], ["N", "2i", 0.3712, 0.1168, 0.0877]], "relaxed_in": "r²SCAN+rVV10", "starting_structure": "a measured one from the Crystallography Open Database"}, "ground_state": {"method": "r²SCAN+rVV10", "program": "our DFT code", "energy_above_hull_meV_per_atom": 167, "magnetic_order": "none"}, "notes_on_the_results": {"notes": ["The remaining notes are on the crystal's structure and ground state.", "Its volume ends 6% smaller than in the measured structure from which it began. The calculation leaves out thermal and zero-point expansion.", "Another structure of this formula, a measured one (COD 2234419) in space group P-1 too, made of separate C₅H₈ON₂ molecules, lies 13 meV per atom below the crystal."]}, "run_times": {"this_property": ["Our DFT code, r²SCAN+rVV10 single point with Bader charges (64 atoms, 80 k-points): 52 s on 16 vCPUs (Intel Xeon)."]}}